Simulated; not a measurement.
{"formula": "Ca2Si9B36C", "space_group": "Cm", "property": "relaxed structure and formation energy", "method": {"name": "r²SCAN", "program": "dft", "known_error": "On alloys and other crystals with few anions or none in our tests, it missed measured formation enthalpies by 0.05 eV per atom and volumes by 1.5% on average. Its competing phases and elements may have used one too. Put on one zero, their energies agreed within 0.13 meV per atom in nine of ten, but about one magnetic run in fifty ended in another state."}, "notes": ["A learned potential took the relaxation's first steps, and DFT finished it. No distortion of lower symmetry was looked for, except any that an order of spins or orbitals brings, so the crystal may be unstable against one.", "The hull is built from a list of measured and predicted phases of these elements, in the same method. Most of those were relaxed by a learned potential and then loosely by DFT, which in a few left the potential's cell as it was.", "The states at the Fermi level are averaged over about 0.1 eV.", "A label such as Si1 counts that element's sites, in the structure's order.", "Our list of phases has no other structure of this formula, so none was compared."], "caution": "Some of these results are doubtful; see the notes after them.", "values": {"formation_energy_eV_per_atom": -0.177, "energy_above_hull_meV_per_atom": 21, "cohesive_energy_eV_per_atom": 5.94, "band_gap_eV": 0.0, "states_at_fermi_level_per_eV_per_atom": 0.25, "unenhanced_sommerfeld_coefficient_mJ_per_K2_per_mol_of_atoms": 0.6, "density_g_per_cm3": 2.5, "volume_Å3_per_atom": 10.14, "magnetic_order": "none", "dimensions_of_bonding": 3, "is_polar": true, "nearest_neighbours_Å": {"B–C": 1.64, "B–B": 1.69, "Si–C": 1.81, "Si–B": 1.97, "Si–Si": 2.35, "Ca–B": 2.76}, "neighbours": {"Ca": "12 B at 2.76 to 2.95 Å and 6 Si (4 at 2.85 to 2.91 and 2 at 3.31 to 3.33 Å)", "Si1 and Si4": "3 B at 2.03 to 2.10 Å, 1 Si at 2.40 Å and 2 Ca at 2.85 to 2.86 Å", "Si2 and Si3": "4 Si at 2.35 to 2.40 Å and 2 Ca at 3.31 to 3.33 Å", "Si5": "1 C at 1.81 Å and 3 B (1 at 1.97 and 2 at 1.99 Å) [SiCB₃ tetrahedron, angles 95 to 121°]", "Si6 and Si7": "3 B at 2.01 to 2.10 Å, 1 Si at 2.37 to 2.38 Å and 1 Ca at 2.91 Å [SiB₃, with angles of 97 to 116°]", "B1": "5 B (2 at 1.80, 2 at 1.83 and 1 at 1.86 Å), 1 Si at 2.10 Å and 2 Ca at 2.95 Å", "B2, B9 and B10": "5 B at 1.73 to 1.83 Å and 1 Si at 1.97 to 2.02 Å", "B3 and B16": "1 C at 1.64 to 1.65 Å and 5 B at 1.79 to 1.86 Å", "B4": "5 B (1 at 1.75, 2 at 1.78 and 2 at 1.83 Å), 1 Si at 2.09 Å and 2 Ca at 2.94 Å", "B5, B8, B12, B13 and B20": "5 B at 1.73 to 1.83 Å, 1 Si at 2.03 to 2.10 Å and 1 Ca at 2.81 to 2.94 Å", "B6 and B19": "6 B at 1.69 to 1.82 Å", "B7, B11, B14 and B18": "6 B at 1.72 to 1.83 Å and 1 Ca at 2.76 to 2.77 Å", "B15": "5 B at 1.77 to 1.83 Å and 1 Si at 2.01 Å", "B17": "5 B at 1.78 to 1.85 Å, 1 Si at 2.06 Å and 1 Ca at 2.95 Å", "C": "3 B (1 at 1.64 and 2 at 1.65 Å) and 1 Si at 1.81 Å"}, "lowest_mixture_of_other_formulas": [{"formula": "Ca3Si9B36C", "space_group": "R3m", "share_of_atoms": 0.681, "formation_energy_eV_per_atom": -0.268, "structure_is_by_analogy": true}, {"formula": "SiB3", "space_group": "Imma", "share_of_atoms": 0.25, "formation_energy_eV_per_atom": -0.043, "structure_is_from": "the Materials Project"}, {"formula": "B13C2", "space_group": "R-3m", "share_of_atoms": 0.052, "formation_energy_eV_per_atom": -0.092, "structure_is_from": "the Materials Project"}, {"formula": "B", "share_of_atoms": 0.017}], "energy_above_that_mixture_meV_per_atom": 21}, "structure": {"cell": {"a": 12.484, "b": 10.083, "c": 8.013, "beta": 105.21}, "sites": [["Ca", "4b", -0.0003, 0.2507, 0.0001], ["Si", "2a", 0.0123, 0, 0.8413], ["Si", "2a", 0.1797, 0, 0.071], ["Si", "2a", 0.3216, 0, 0.9285], ["Si", "2a", 0.4866, 0, 0.1627], ["Si", "2a", 0.7066, 0, 0.5454], ["Si", "4b", 0.2108, 0.1933, 0.2467], ["Si", "4b", 0.2871, 0.1941, 0.7553], ["B", "2a", 0.6274, 0, 0.0666], ["B", "2a", 0.7433, 0, 0.7999], ["B", "2a", 0.7664, 0, 0.2238], ["B", "2a", 0.8753, 0, 0.9453], ["B", "4b", 0.0096, 0.1518, 0.6739], ["B", "4b", 0.037, 0.084, 0.4781], ["B", "4b", 0.0524, 0.3228, 0.6992], ["B", "4b", 0.0892, 0.2145, 0.375], ["B", "4b", 0.0952, 0.3537, 0.507], ["B", "4b", 0.1289, 0.2002, 0.6075], ["B", "4b", 0.1409, 0.4097, 0.8757], ["B", "4b", 0.2168, 0.3572, 0.0907], ["B", "4b", 0.2844, 0.3552, 0.92], ["B", "4b", 0.3608, 0.4097, 0.1295], ["B", "4b", 0.3676, 0.2062, 0.3942], ["B", "4b", 0.3971, 0.3687, 0.4848], ["B", "4b", 0.4066, 0.2203, 0.6238], ["B", "4b", 0.4458, 0.3252, 0.3002], ["B", "4b", 0.4607, 0.0863, 0.5212], ["B", "4b", 0.4848, 0.1558, 0.324], ["C", "2a", 0.816, 0, 0.4347]], "relaxed_in": "r²SCAN", "before_relaxation": {"source": "a guess, made by putting other elements into another crystal's structure, and relaxing or resizing it with learned potentials", "space_group": "Cm", "cell": {"a": 12.467, "b": 10.125, "c": 7.997, "beta": 105.21}, "sites": [["Ca", "4b", 0, 0.2504, 0], ["Si", "2a", 0.0131, 0, 0.8416], ["Si", "2a", 0.1813, 0, 0.072], ["Si", "2a", 0.3211, 0, 0.9273], ["Si", "2a", 0.4859, 0, 0.1628], ["Si", "2a", 0.7039, 0, 0.5451], ["Si", "4b", 0.2106, 0.1934, 0.2461], ["Si", "4b", 0.2874, 0.1944, 0.7561], ["B", "2a", 0.6277, 0, 0.067], ["B", "2a", 0.7424, 0, 0.7996], ["B", "2a", 0.7673, 0, 0.2248], ["B", "2a", 0.8751, 0, 0.945], ["B", "4b", 0.0102, 0.1516, 0.6739], ["B", "4b", 0.0366, 0.0844, 0.479], ["B", "4b", 0.0525, 0.3218, 0.6989], ["B", "4b", 0.0893, 0.2147, 0.3741], ["B", "4b", 0.0961, 0.3536, 0.5076], ["B", "4b", 0.1293, 0.1998, 0.6066], ["B", "4b", 0.1415, 0.4091, 0.8763], ["B", "4b", 0.2164, 0.3571, 0.091], ["B", "4b", 0.2849, 0.3555, 0.9199], ["B", "4b", 0.3601, 0.409, 0.1291], ["B", "4b", 0.3674, 0.2066, 0.3949], ["B", "4b", 0.3966, 0.3699, 0.4836], ["B", "4b", 0.4066, 0.2218, 0.6238], ["B", "4b", 0.4456, 0.3246, 0.3001], ["B", "4b", 0.4608, 0.0872, 0.5206], ["B", "4b", 0.4844, 0.1562, 0.3241], ["C", "2a", 0.8166, 0, 0.4349]]}}, "notes_on_the_results": {"notes": ["The formation energy is relative to fcc Ca, diamond Si, α-rhombohedral B and graphite.", "The relaxed crystal is itself among the listed phases, one built by analogy with a form of Dy₂Si₉B₃₆C.", "No moments survive from a start with parallel spins.", "Its Fermi level lies about 0.3 eV below a gap of about 2.2 eV, with 2 holes between them for every 48 atoms. A functional without exact exchange, or a high symmetry, can spread out a carrier that the real crystal traps."]}, "run_times": {"relaxation_and_ground_state": ["The learned potential PET-MAD, first guess at the structure, which DFT may not use (48 atoms): 17 s on 4 vCPUs (AMD EPYC).", "r²SCAN single point, 4 runs (48 atoms): from 22 s (75 k-points, light settings) to 45 s (192 k-points) on 16 vCPUs (AMD EPYC), summing to 2.0 min.", "r²SCAN relaxation (48 atoms, 90 k-points, 6 steps): 47 s on 16 vCPUs (AMD EPYC).", "r²SCAN single point with band energies (48 atoms, 108 k-points, bands at 149 k-points): 89 s on 16 vCPUs (AMD EPYC).", "Together these used 70 vCPU-minutes."]}}